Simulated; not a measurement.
{"formula": "Ba2MgSi2O7", "space_group": "P-42_1m", "property": "point defect", "of": {"defect": "O vacancy", "site": ["O", "4e", 0.3593, 0.8593, 0.7487]}, "method": {"name": "HSE06 supercell at one k-point, with the atoms held where r²SCAN left them after a search in PBEsol, and corrected for its size", "program": "VASP 6.6.1, with our DFT code for the band gap and the permittivities, and pydefect 0.10.1 for the correction", "known_error": "Seven anion vacancies' levels were 0.5 eV from measured ones on average."}, "notes": ["The remaining notes are on the crystal's structure and ground state.", "The gap in r²SCAN is typically 20 to 30% too narrow, by our tests."], "caution": "Some of these results are doubtful; see the notes after them.", "values": {"host_band_gap_eV": 6.27, "stable_charges": [2, 1, 0], "further_charges_may_be_stable": true, "transition_levels": [{"charges": "+2/+1", "above_valence_band_eV": null, "below_conduction_band_eV": null}, {"charges": "+1/0", "above_valence_band_eV": 3.12, "below_conduction_band_eV": 3.15}]}, "structure": {"cell": {"a": 8.214, "c": 5.424}, "sites": [["Ba", "4e", 0.1648, 0.6648, 0.4899], ["Mg", "2a", 0, 0, 0], ["Si", "4e", 0.3629, 0.8629, 0.0448], ["O", "2c", 0, 0.5, 0.8616], ["O", "4e", 0.3593, 0.8593, 0.7487], ["O", "8f", 0.0778, 0.1944, 0.8226]], "relaxed_in": "r²SCAN", "starting_structure": "a calculated one from the Materials Project"}, "ground_state": {"method": "r²SCAN", "program": "our DFT code", "energy_above_hull_meV_per_atom": 0, "magnetic_order": "none"}, "notes_on_the_results": {"notes": ["Charges from +2 to 0 were calculated, in a supercell of 48 atoms whose images lie 9.8 Å apart. There, at one mean-value k-point, away from Γ, VASP relaxed about 13 defect structures with PBEsol, and then, with r²SCAN, the best at each charge that the defect held. A relaxation stops, often at its first step in the second functional, once it is predicted to gain under 4 meV more in the first or 8 meV in the second, and that gain is counted. One that runs out of steps may have up to 50 meV left. The size correction (after Kumagai and Oba) uses a static permittivity of 7.4 to 8.0 by axis. Of the two sites on which it settled, it is on the one that is lowest at a charge of +2, by 0.63 eV in PBEsol. Its other charges were started only there, and on another site its levels may differ.", "VASP then ran HSE06 on three of the defect's structures and on the perfect cell, with the atoms held. Those are the states that were stable in r²SCAN or might become so, and the hybrid hasn't tested any other charge. The valence-band top is the perfect cell's highest level, moved by r²SCAN's step from its k-point to the true top, and the gap of 6.3 eV is HSE06's by our DFT code.", "As the Fermi level rises through the gap, the defect's charge goes from +2 to +1, then 0. (+1/0) lies 3.12 eV above the valence-band top and 3.15 eV below the conduction-band bottom. No negative state was found to be stable in the gap.", "At a charge of +2, one O atom nearby moves 3.0 Å, into the empty site (so that the vacancy is then on that atom's site), and then has 1 Si at 1.57 Å. At a charge of +1, with one unpaired electron and 77% of the atoms' spin on one Si and two O, its nearest Si (at first 1.61 Å away) moves about 0.1 Å outwards. At a charge of 0, its nearest Si (at first 1.61 Å away) moves about 0.1 Å inwards.", "Where this defect's charge is +2, an atom has left its site, or a carrier lies some way off, so the defect has no clear centre. The size correction's point charge is then put at whichever of several places, among the defect's parts, makes the correction largest. One point charge describes so extended a defect only roughly, so that energy and its levels are less sure.", "It didn't settle on every site, so a lower one may have been missed. No run was made at a negative charge, since the search stops where PBEsol shows no level of the defect's own for more electrons, so such a state isn't ruled out.", "At a charge of +2 the vacancy has moved from the site that is named to a neighbouring one, which may be of another kind. Only the nearest neighbours are listed, so longer bonds may be left out.", "The charge +1 is stable by only 0.06 eV, which is within this method's error, so it may not be stable at all. HSE06 often makes so wide a gap too narrow, by a few tenths of an eV or, in the widest, by over 2 eV, so levels may lie further from one edge or both than is given, and one just inside the true gap may be missed.", "At +2 the search also started with the cation that has lost its O bonded to another anion nearby. The sites were compared without such starts, which only the reported one had. Where that left a charge with several likely forms, r²SCAN relaxed each, and chose among them. A lower form that none of the starts leads to isn't ruled out.", "At some charges this defect may have a lower structure than the one that is described here, on this site or another. So the values that this is likeliest to change aren't given, and the others are for the structures that were found."]}, "run_times": {"this_property": ["Our DFT code, r²SCAN single point (24 atoms, 24 k-points): 11 s on 4 vCPUs (AMD EPYC).", "Our DFT code, HSE06 single point with band energies (24 atoms, 16 k-points, bands at 1 k-point): 58 s on 16 vCPUs (AMD EPYC).", "Our DFT code, r²SCAN single point with band energies (24 atoms, 54 k-points, bands at 4 k-points): 17 s on 4 vCPUs (AMD EPYC).", "Our DFT code, r²SCAN DFPT Γ-point phonons, permittivity and Born charges with their ground state (24 atoms, 24 k-points, further k-points of its own for the field's response): 50 s on 16 vCPUs (AMD EPYC).", "pydefect, finite-size charge corrections, 16 runs: 2 to 5 s each on 4 vCPUs, summing to 40 s.", "Its runs, timed or not, include those on the perfect crystal, and the semilocal search for the defect's structures."]}}